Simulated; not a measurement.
{"material": "YPt₂ on AlN(0001)", "family": "contacts to nitride semiconductors", "design": {"semiconductor": "AlN", "face": "(0001)", "contact": "YPt2"}, "name": "YPt₂ on AlN(0001)", "semiconductor": "AlN", "semiconductor_face": "(0001)", "contact": "YPt2", "contact_structure": "relaxed from COD 2310882", "contact_space_group": "Fd-3m", "spin": "none, so any magnetic order is left out", "terminating_element": null, "segregated_element": null, "method": "Periodic cells of alternating semiconductor and contact, each with two interfaces and its own orientation of the contact, which takes the strain. The learned potential PET-MAD chose each cell's endings and arrangement. Our DFT code then relaxed all but the semiconductor's middle in r²SCAN (PAW, 480 eV). A barrier joins r²SCAN's Fermi level to the bulk's HSE06 band edges through the electrostatic potential in that middle, with spin–orbit coupling in the valence edge. It is the named face's, and the interface energy is the mean of that face's and the opposite one's. The interface energy is against the bulk semiconductor and the strained contact, whose strain energy is the learned potential's, at the chemical potentials given, which are in the middle of any range that is left free, and against the pure element for any added atoms. That with no reservoir has each cell at the potentials that favour it least, of those that the two crystals allow. A relaxation has settled once its forces are under 0.12 eV/Å and the next step promises under 0.03 eV, or once they are under 0.35 eV/Å and two steps have gained under 0.03 eV.", "check_against_measurements": {"summary": "This method failed its comparison with measurements on such contacts. Against published electron barriers of 13 contacts on GaN and AlN, it was 1.16 eV off (root mean square), though studies of n-type and p-type layers differ by more than that among themselves. Within one study, the difference between two contacts was 1.00 eV off, which is worse than the 0.42 eV of predicting none. AlGaN₂, BN, most compounds and interface energies are unchecked. That comparison came before the search was made to favour stoichiometric faces, and a rerun of most of its cases was still worse than predicting none. The calculated gaps of GaN and AlN are 3.15 and 5.61 eV, against a measured 3.43 (Liu et al., MRS Proceedings) and 6.02 (Physical Review B 82, 075208, 2010). So these values are this method's, and aren't known to be a real contact's.", "properties": {}}, "notes": ["with one cell, the barrier is that of the arrangement found, and another search could give a different one", "on this polar face the barrier is rough, as the potential's slope in the semiconductor's middle is followed in a straight line to the face", "every interface is clean and at 0 K; the search lets the outer 3 to 4 Å of each crystal mix, which for a reactive metal can take up most or all of the contact, as that may be only 11 Å thick", "the search is short and can miss the lowest arrangement, and the barriers have no image lowering or band bending", "the k-mesh is shifted to leave out the zone's centre, so states at a band's very edge aren't sampled; a negative barrier means that the Fermi level lies in the band, and its size is rough", "VASP supplied the band edges' small steps from the k-mesh to the true extrema, and the spin–orbit shift", "in choosing the cells, any more or less N than a stoichiometric face has was priced at whichever end of the semiconductor's range of chemical potentials favours it least", "the search could add or remove outer atoms, so the element that meets the contact needn't be the one that usually ends this face"], "electron_barrier_eV": 3.01, "hole_barrier_eV": 2.6, "hse06_band_gap_eV": 5.61, "interface_energy_J_per_m2": 1.67, "interface_energy_with_no_reservoir_J_per_m2": 1.96, "values_are": "means over the cells", "cells_without_a_result": 0, "barrier_standard_error_eV": 0.27, "barrier_standard_error_is": "from the 0.27 eV by which such a contact's cells usually scatter", "chemical_potentials_against_the_elements_eV": {"Al": -1.63, "N": -1.63, "Y": -1.78, "Pt": -0.89}, "cells": [{"contact_face": "(111)", "contact_strains_percent": [-0.5, -0.5], "area_angstrom2": 25.1, "formula": "Al27N27Pt15Y8", "electron_barrier_eV": 3.01, "hole_barrier_eV": 2.6, "interface_energy_J_per_m2": 1.67, "rough_electron_barrier_at_the_opposite_face_eV": 1.76, "k_mesh": [6, 6, 1], "largest_force_eV_per_angstrom": 0.107, "relaxation_settled": true, "thickest_mixed_layer_angstrom": 0.0, "contact_atoms": 23, "contact_atoms_over_3.6_angstrom_from_the_semiconductors": 18, "structure_from_the_learned_potential": {"lattice_angstrom": [[0.0, 5.38, 0.0], [-4.659, -2.69, 0.0], [-0.699, 1.779, 40.117]], "species": ["Pt", "Pt", "Pt", "Y", "Y", "N", "N", "N", "Al", "Al", "Al", "N", "N", "N", "Al", "Al", "Al", "N", "N", "N", "Al", "Al", "Al", "N", "N", "N", "Al", "Al", "Al", "N", "N", "N", "Al", "Al", "Al", "N", "N", "N", "Al", "Al", "Al", "N", "N", "N", "Al", "Al", "Al", "N", "N", "N", "Al", "Al", "Al", "N", "N", "N", "Al", "Al", "Al", "Pt", "Pt", "Pt", "Y", "Pt", "Y", "Pt", "Pt", "Pt", "Y", "Pt", "Y", "Pt", "Pt", "Pt", "Y", "Pt", "Y"], "cartesian_positions_angstrom": [[-4.63, -1.639, -14.235], [-2.494, 2.184, -14.233], [-2.216, -0.572, -14.217], [-0.002, 3.58, -12.575], [-1.553, 0.89, -11.894], [-1.506, 2.652, -10.353], [-3.101, 0.055, -10.353], [-0.054, -0.025, -10.352], [-4.596, -0.889, -9.654], [-1.577, 4.421, -9.655], [-3.146, 1.84, -9.655], [-1.561, 4.473, -7.787], [-4.647, -0.9, -7.787], [-3.109, 1.804, -7.787], [-1.55, 2.684, -7.161], [-3.104, 0.004, -7.16], [-0.006, -0.001, -7.161], [-3.106, 0.001, -5.283], [-0.002, -0.001, -5.284], [-1.552, 2.688, -5.284], [-0.0, 1.793, -4.668], [-1.554, 4.482, -4.668], [-3.107, 1.794, -4.668], [0.0, 1.793, -2.781], [-1.553, 4.483, -2.781], [-3.106, 1.793, -2.781], [-3.106, 0.0, -2.193], [0.0, 0.0, -2.193], [-1.553, 2.69, -2.193], [-3.106, 0.0, -0.294], [0.0, 0.0, -0.294], [-1.553, 2.69, -0.294], [0.0, 1.793, 0.294], [-1.553, 4.483, 0.294], [-3.106, 1.793, 0.294], [0.0, 1.793, 2.193], [-1.553, 4.483, 2.193], [-3.106, 1.793, 2.193], [-3.106, 0.0, 2.781], [0.0, 0.0, 2.781], [-1.553, 2.69, 2.781], [-3.106, 0.002, 4.687], [0.0, -0.001, 4.68], [-1.552, 2.689, 4.691], [0.003, 1.788, 5.267], [-1.55, 4.487, 5.265], [-3.111, 1.796, 5.27], [-1.546, -0.889, 7.173], [-4.651, -0.905, 7.176], [-3.117, 1.799, 7.182], [-1.548, 2.69, 7.72], [-3.101, 0.003, 7.742], [-0.007, 0.002, 7.78], [-1.536, 2.682, 9.612], [-3.092, 0.012, 9.655], [-0.026, -0.001, 9.752], [-3.078, 1.819, 10.268], [-4.638, -0.869, 10.28], [-1.588, 4.428, 10.304], [-2.929, -1.299, 12.571], [-0.656, 2.737, 12.596], [-2.965, 1.402, 12.746], [-0.646, 0.043, 13.848], [-3.836, -0.08, 14.842], [-2.228, 2.73, 15.348], [-4.575, 1.414, 16.963], [-2.23, 0.077, 16.993], [-4.556, -1.284, 17.128], [-2.251, 2.708, 18.665], [-0.725, -0.051, 19.239], [-3.804, 0.013, 19.736], [-1.495, 1.35, 21.416], [-3.811, 2.711, 21.436], [-1.474, 4.036, 21.485], [-3.815, -0.014, 23.008], [-2.27, 2.647, 23.673], [-0.708, -0.019, 24.197]]}, "structure_relaxed_in_r2scan": {"lattice_angstrom": [[0.0, 5.38, 0.0], [-4.659, -2.69, 0.0], [-0.735, 1.786, 40.12]], "species": ["Pt", "Pt", "Pt", "Y", "Y", "N", "N", "N", "Al", "Al", "Al", "N", "N", "N", "Al", "Al", "Al", "N", "N", "N", "Al", "Al", "Al", "N", "N", "N", "Al", "Al", "Al", "N", "N", "N", "Al", "Al", "Al", "N", "N", "N", "Al", "Al", "Al", "N", "N", "N", "Al", "Al", "Al", "N", "N", "N", "Al", "Al", "Al", "N", "N", "N", "Al", "Al", "Al", "Pt", "Pt", "Pt", "Y", "Pt", "Y", "Pt", "Pt", "Pt", "Y", "Pt", "Y", "Pt", "Pt", "Pt", "Y", "Pt", "Y"], "cartesian_positions_angstrom": [[-4.634, -1.682, -14.247], [-2.466, 2.215, -14.229], [-2.267, -0.555, -14.213], [-0.001, 3.585, -12.7], [-1.554, 0.895, -11.914], [-1.517, 2.65, -10.299], [-3.091, 0.051, -10.299], [-0.052, -0.012, -10.301], [-4.601, -0.882, -9.65], [-1.57, 4.425, -9.65], [-3.148, 1.836, -9.649], [-1.561, 4.474, -7.757], [-4.647, -0.898, -7.757], [-3.111, 1.805, -7.757], [-1.55, 2.684, -7.165], [-3.103, 0.006, -7.165], [-0.007, 0.0, -7.164], [-3.106, -0.0, -5.269], [-0.0, 0.001, -5.269], [-1.554, 2.69, -5.269], [-0.001, 1.794, -4.677], [-1.552, 4.483, -4.677], [-3.106, 1.792, -4.677], [0.0, 1.793, -2.781], [-1.553, 4.483, -2.781], [-3.106, 1.793, -2.781], [-3.106, 0.0, -2.193], [0.0, 0.0, -2.193], [-1.553, 2.69, -2.193], [-3.106, 0.0, -0.294], [0.0, 0.0, -0.294], [-1.553, 2.69, -0.294], [0.0, 1.793, 0.294], [-1.553, 4.483, 0.294], [-3.106, 1.793, 0.294], [0.0, 1.793, 2.193], [-1.553, 4.483, 2.193], [-3.106, 1.793, 2.193], [-3.106, 0.0, 2.781], [0.0, 0.0, 2.781], [-1.553, 2.69, 2.781], [-3.104, -0.0, 4.678], [0.002, -0.0, 4.67], [-1.551, 2.688, 4.681], [0.005, 1.787, 5.275], [-1.548, 4.485, 5.273], [-3.11, 1.794, 5.275], [-1.543, -0.893, 7.168], [-4.648, -0.907, 7.171], [-3.116, 1.798, 7.173], [-1.545, 2.686, 7.737], [-3.097, 0.001, 7.757], [-0.005, -0.001, 7.799], [-1.536, 2.675, 9.612], [-3.088, 0.013, 9.648], [-0.024, -0.003, 9.74], [-3.079, 1.813, 10.283], [-4.63, -0.872, 10.298], [-1.586, 4.427, 10.321], [-2.944, -1.265, 12.57], [-0.693, 2.738, 12.57], [-3.013, 1.45, 12.757], [-0.684, 0.072, 13.869], [-3.892, -0.049, 14.809], [-2.264, 2.768, 15.403], [-4.595, 1.424, 16.967], [-2.263, 0.091, 16.953], [-4.585, -1.271, 17.118], [-2.293, 2.719, 18.681], [-0.792, -0.034, 19.218], [-3.853, 0.015, 19.734], [-1.518, 1.358, 21.43], [-3.852, 2.691, 21.409], [-1.532, 4.045, 21.478], [-3.858, 0.004, 22.99], [-2.338, 2.664, 23.676], [-0.753, -0.005, 24.169]]}}], "notes_on_the_results": {"notes": ["the search could add or remove atoms at the chemical potentials given, as if from a reservoir, and the interface energy includes what that gained; had the two crystals been their only source, with pure elements left over, the same cells would give 1.96 J/m², or less if those elements reacted in turn"]}, "run_times": ["structure search with the learned potential PET-MAD (77 atoms): 518 s on 16 vCPUs (AMD EPYC).", "r²SCAN relaxation in our DFT code (77 atoms): 183 s on 16 vCPUs (Intel Xeon).", "r²SCAN single point in our DFT code (77 atoms): 297 s on 16 vCPUs (Intel Xeon)."]}